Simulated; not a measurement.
{"formula": "C8H8BrNO", "space_group": "P-1", "property": "spin–orbit splittings at the band edges", "method": {"name": "r²SCAN with spin–orbit coupling", "program": "dft", "known_error": "In our tests on 11 semiconductors with no atom heavier than tellurium, r²SCAN's split-off energies were typically 5% under the measured ones (in Carrier and Wei, arXiv:cond-mat/0403409), while its gaps are usually too narrow, and its spin splittings have had only one test against measurement (Sakano et al., arXiv:1205.3005)."}, "notes": ["The bands, and so the gap, were made self-consistent with spin–orbit coupling, with no atom moved.", "The crystal has an inversion, which with time reversal keeps every level twofold, so no band's spins are split.", "Coordinates of k are in the reciprocal axes of the conventional cell.", "The remaining notes are on the crystal's structure and ground state.", "In a crystal of molecules, the gap in r²SCAN+rVV10 was typically 35 to 45% narrower than by G₀W₀ in our tests."], "structure": {"cell": {"a": 9.109, "b": 9.099, "c": 10.891, "alpha": 100.34, "beta": 102.58, "gamma": 110.54}, "sites": [["C", "2i", 0.0209, 0.1633, 0.3447], ["C", "2i", 0.0329, 0.2006, 0.1243], ["C", "2i", 0.0976, 0.1837, 0.4751], ["C", "2i", 0.113, 0.2139, 0.2609], ["C", "2i", 0.1198, 0.31, 0.0521], ["C", "2i", 0.1875, 0.6071, 0.4977], ["C", "2i", 0.2333, 0.6047, 0.6274], ["C", "2i", 0.2474, 0.7544, 0.4678], ["C", "2i", 0.2685, 0.2529, 0.522], ["C", "2i", 0.2849, 0.2808, 0.3109], ["C", "2i", 0.2954, 0.6193, 0.9177], ["C", "2i", 0.3434, 0.7463, 0.7265], ["C", "2i", 0.3538, 0.8979, 0.5647], ["C", "2i", 0.3633, 0.2992, 0.4407], ["C", "2i", 0.4031, 0.893, 0.693], ["C", "2i", 0.3987, 0.7405, 0.8623], ["H", "2i", 0.0255, 0.1491, 0.5403], ["H", "2i", 0.0415, 0.3671, 0.0097], ["H", "2i", 0.1122, 0.8876, 0.6912], ["H", "2i", 0.1054, 0.4954, 0.4218], ["H", "2i", 0.1397, 0.2391, 0.9699], ["H", "2i", 0.173, 0.5449, 0.8492], ["H", "2i", 0.1846, 0.4897, 0.6506], ["H", "2i", 0.2367, 0.4055, 0.1156], ["H", "2i", 0.2898, 0.9991, 0.0858], ["H", "2i", 0.284, 0.6843, 1.0074], ["H", "2i", 0.2935, 0.0745, 0.9099], ["H", "2i", 0.3546, 0.5391, 0.9447], ["H", "2i", 0.3599, 0.3181, 0.2483], ["H", "2i", 0.3961, 1.0127, 0.5406], ["H", "2i", 0.4839, 1.0056, 0.7686], ["H", "2i", 0.4963, 0.3511, 0.4779], ["O", "2i", 0.1784, 0.9086, 0.0588], ["O", "2i", 0.406, 0.162, 0.9431], ["N", "2i", 0.1156, 0.9079, 0.9305], ["N", "2i", 0.4554, 0.1538, 0.0704], ["Br", "2i", 0.18, 0.7649, 0.293], ["Br", "2i", 0.3729, 0.2889, 0.7026]], "relaxed_in": "r²SCAN+rVV10", "starting_structure": "a measured one from the Crystallography Open Database"}, "values": {"r²SCAN_gap_without_the_coupling_eV": 3.31, "r²SCAN_gap_with_the_coupling_eV": 3.31, "valence_top_at": "zone-boundary point k = (0, 0.5, −0.5)", "conduction_bottom_at": "near k = (0.25, 0.33, −0.08)", "valence_spin_splitting_meV": 0, "valence_spin_splitting_coefficient_α_eV_Å": 0, "conduction_spin_splitting_meV": 0, "conduction_spin_splitting_coefficient_α_eV_Å": 0}, "ground_state": {"method": "r²SCAN+rVV10", "program": "dft", "energy_above_hull_meV_per_atom": 333, "magnetic_order": "none"}, "notes_on_the_results": {"notes": ["Without the coupling, neither edge is a threefold level that lies clear of the other bands, so no split-off energy is given."]}, "run_times": {"this_property": ["r²SCAN single point, 2 runs (76 atoms): 16 s (18 k-points) and 33 s (48 k-points) on 16 vCPUs (Intel Xeon).", "r²SCAN single point with band energies, 2 runs (76 atoms, 18 k-points): 16 s (bands at 45 k-points) and 52 s (bands at 67 k-points) on 16 vCPUs.", "r²SCAN+SOC single point with band energies (76 atoms, 18 k-points, with a search for the band edges over many further k-points): 75 s on 16 vCPUs (Intel Xeon).", "Together these used 51 vCPU-minutes."]}}